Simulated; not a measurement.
{"formula": "CaRh2Sn2", "space_group": "P4/nmm", "property": "surface energy and work function", "of": {"face": "(1 0 1)", "termination": "half a plane of Ca, with RhSn at 1.06 Å beneath it as cut"}, "method": {"name": "r²SCAN on a slab", "program": "dft", "known_error": "In our r²SCAN tests, work functions were 0.2 eV too low on average and up to 0.7 (37 faces of 16 crystals), and five elements' mean surface energies within 21% of measurement; compounds' are untested."}, "notes": ["The surface stress is rough: in our test on one face of a metal, it went from 0.8 to 1.9 N/m with the mesh and the thickness.", "The cut leaves half of one plane on each side, and a face that ends in a whole plane can have very different values.", "The cut breaks 19.3 Ca–Rh (3.42 to 3.43 Å), 11.6 Ca–Sn (3.38 to 3.55 Å), 7.7 Rh–Sn (2.61 to 2.64 Å), 3.9 Rh–Rh (3.15 Å) and 3.9 Sn–Sn (3.15 Å) bonds per nm², for the two new faces together.", "The slab is bare and stoichiometric. A learned potential (PET-OMat) chose its cut and starting positions, from which r²SCAN relaxed it. A reconstruction may have been missed, and no other thickness was tried.", "The values leave out spin–orbit coupling."], "structure": {"origin_choice": 2, "cell": {"a": 4.451, "c": 10.752}, "sites": [["Ca", "2c", 0.25, 0.25, 0.2426], ["Rh", "2a", 0.75, 0.25, 0], ["Rh", "2c", 0.25, 0.25, 0.6324], ["Sn", "2b", 0.75, 0.25, 0.5], ["Sn", "2c", 0.25, 0.25, 0.8729]], "relaxed_in": "r²SCAN", "starting_structure": "a calculated one from the Alexandria database", "slab": {"atoms": 30, "thickness_A": 12.3, "surface_cell": {"a": 4.45, "b": 11.64, "gamma": 90.0}}}, "values": {"surface_energy_J_per_m2": 1.11, "work_function_eV": 3.5, "tensile_surface_stress_averaged_over_directions_N_per_m": 0.1, "outer_atoms_move_out_from_slab_middle_A": {"Ca": -0.52}}, "ground_state": {"method": "r²SCAN", "program": "dft", "energy_above_hull_meV_per_atom": 0, "magnetic_order": "none"}, "notes_on_the_results": {"notes": ["Another cut of this face gives 1.11 J/m², as the mean of its two sides.", "Another cut of this face gives 1.1 J/m²."]}, "run_times": {"this_property": ["The learned potential PET-OMat, first guess at the structure, which DFT may not use (10 atoms): 7 s on 4 vCPUs (AMD EPYC).", "The learned potential PET-OMat, screening and relaxations of candidate slabs, 3 runs (at most 112 atoms): from 31 s (1 face) to 7.0 min (13 faces) on 16 vCPUs (AMD EPYC), summing to 9.2 min.", "r²SCAN relaxation in a fixed cell, 6 runs (cell with vacuum): from 10 s (10 atoms, 81 k-points, 4 steps) to 2.0 min (30 atoms, 36 k-points, 5 steps) on 16 vCPUs, summing to 6.1 min.", "r²SCAN single point (10 atoms, 169 k-points, cell with vacuum): 19 s on 4 vCPUs (AMD EPYC).", "r²SCAN single point, 9 runs: from 14 s (10 atoms, 1,183 k-points) to 54 s (30 atoms, 65 k-points, cell with vacuum) on 16 vCPUs, summing to 4.8 min.", "Together these used 5.4 vCPU-hours.", "These runs were for 6 cuts of its faces together."]}}